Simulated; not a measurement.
{"formula": "CuZn2MnSe4", "space_group": "I-42m", "property": "magnetic moments under pressure", "method": {"name": "r²SCAN, from cells of slightly less and more volume with the shape and atoms relaxed, at 0 K", "program": "dft", "known_error": "In our tests of r²SCAN on three strongly magnetic metals, the net moment's fall with pressure was within 12% of the measured one in two of them, but three times too small in YFe₂, and in 29 crystals whose d ln m/d ln V was 1 or more, another meta-GGA found no magnetic order in half, and typically differed by a factor of two in the rest."}, "notes": ["The remaining notes are on the crystal's structure and ground state.", "Without a U, r²SCAN can turn an insulating sulfide or selenide with moments into a metal, as r²SCAN did GaV₄S₈ in our tests, though most such metals had no gap in HSE06 either.", "r²SCAN can give a metal moments that are too large, or that the real one lacks, and can choose the wrong order."], "caution": "The crystal's structure or ground state is in some doubt; see the notes after the results.", "values": {"log_moment_slope_with_log_volume": 0.47, "hydrostatic_bulk_modulus_GPa": 62.9}, "structure": {"cell": {"a": 5.593, "c": 11.507}, "sites": [["Cu", "2a", 0, 0, 0], ["Zn", "4d", 0, 0.5, 0.25], ["Mn", "2b", 0, 0, 0.5], ["Se", "8i", 0.2436, 0.2436, 0.1247]], "relaxed_in": "r²SCAN", "starting_structure": "a calculated one from the Alexandria database"}, "ground_state": {"method": "r²SCAN", "program": "dft", "energy_above_hull_meV_per_atom": 39, "magnetic_order": "ferromagnetic"}, "notes_on_the_results": {"notes": ["With 2% less and more volume (steps of 0.02 in ln V), and the shape and atoms relaxed, in the same magnetic order, the pressure changes by +1.31 and −1.20 GPa, which is a bulk modulus of 62.9 GPa. Each 1% of volume changes a by 0.37% and c by 0.26%.", "The integral of the spin density's size, which is 0.64 μB per atom, changes by −0.95% when squeezed and by +0.93% when stretched, so d ln m/d ln V is 0.47. The net moment doesn't change.", "The remaining notes are on the crystal's structure and ground state.", "The Mn ions lie on a symmetry axis and, by a rough count from the net moment, may have their d level partly filled. Uniform strains that split it led to no clearly lower state, but no run started from a Jahn–Teller distortion that alternates from ion to ion. So r²SCAN could have missed a gap that needs such a distortion, or an order of the orbitals or charges."]}, "run_times": {"this_property": ["r²SCAN relaxation in a fixed cell, 5 runs (8 atoms, 600 k-points, spin-polarised): from 20 s (1 step) to 26 s (2 steps) on 16 vCPUs (AMD EPYC), summing to 1.9 min."]}}